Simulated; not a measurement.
{"formula": "W3Mo", "space_group": "Cmcm", "property": "relaxed structure and formation energy", "method": {"name": "r²SCAN", "program": "dft", "known_error": "On alloys and other crystals with few anions or none in our tests, it missed measured formation enthalpies by 0.05 eV per atom and volumes by 1.5% on average. Its competing phases and elements may have used one too. Put on one zero, their energies agreed within 0.13 meV per atom in nine of ten, but about one magnetic run in fifty ended in another state."}, "notes": ["A learned potential took the relaxation's first steps, and DFT finished it. No distortion of lower symmetry was looked for, except any that an order of spins or orbitals brings, so the crystal may be unstable against one.", "The values with spin–orbit coupling rest on a further run, with no atom moved. All the others leave it out.", "The hull is built from a list of measured and predicted phases of these elements, in the same method. Most of those were relaxed by a learned potential and then loosely by DFT, which in a few left the potential's cell as it was.", "In our tests the cohesive energies of 22 transition metals missed by 0.4 eV per atom on average, and a compound carries its elements' errors in proportion.", "The states at the Fermi level are averaged over about 0.1 eV.", "A label such as W1 counts that element's sites, in the structure's order.", "The formation energy is relative to bcc W and bcc Mo."], "structure": {"cell": {"a": 6.323, "b": 8.954, "c": 4.475}, "sites": [["W", "4c", 0, 0.1246, 0.25], ["W", "8g", 0.2496, 0.375, 0.25], ["Mo", "4c", 0, 0.6254, 0.25]], "relaxed_in": "r²SCAN", "before_relaxation": {"source": "a calculated one from the Alexandria database", "space_group": "Cmcm", "cell": {"a": 6.375, "b": 8.975, "c": 4.499}, "sites": [["W", "4c", 0, 0.1246, 0.25], ["W", "8g", 0.2496, 0.375, 0.25], ["Mo", "4c", 0, 0.6253, 0.25]]}}, "values": {"formation_energy_eV_per_atom": -0.002, "energy_above_hull_meV_per_atom": 2, "cohesive_energy_eV_per_atom": 7.39, "band_gap_eV": 0.0, "states_at_fermi_level_per_eV_per_atom": 0.4, "unenhanced_sommerfeld_coefficient_mJ_per_K2_per_mol_of_atoms": 0.94, "density_g_per_cm3": 16.97, "volume_Å3_per_atom": 15.84, "magnetic_order": "none", "formation_energy_with_spin_orbit_eV_per_atom": 0.002, "band_gap_with_spin_orbit_eV": 0.0, "states_at_fermi_level_with_spin_orbit_per_eV_per_atom": 0.39, "dimensions_of_bonding": 3, "is_polar": false, "nearest_neighbours_Å": {"W–Mo": 2.74, "W–W": 2.74}, "neighbours": {"W1": "10 W (8 at 2.74 and 2 at 3.16 Å) and 4 Mo (2 at 3.16 and 2 at 3.17 Å)", "W2": "4 Mo at 2.74 Å and 10 W (4 at 2.74, 3 at 3.16 and 3 at 3.17 Å)", "Mo": "12 W (8 at 2.74, 2 at 3.16 and 2 at 3.17 Å) and 2 Mo at 3.17 Å"}, "lowest_mixture_of_other_formulas": [{"formula": "W7Mo", "space_group": "R-3m", "share_of_atoms": 0.667, "formation_energy_eV_per_atom": -0.003, "structure_is_from": "Alexandria"}, {"formula": "WMo", "space_group": "Pm-3m", "share_of_atoms": 0.333, "formation_energy_eV_per_atom": -0.008, "structure_is_from": "OQMD"}], "energy_above_that_mixture_meV_per_atom": 2}, "notes_on_the_results": {"notes": ["Another structure of this formula, one from OQMD in space group Fm-3m, is level with the crystal, and has nearly the same volume.", "No lower state came from starting with parallel or opposed spins."]}, "run_times": {"relaxation_and_ground_state": ["The learned potential PET-MAD, first guess at the structure, which DFT may not use (8 atoms): 18 s on 4 vCPUs (AMD EPYC).", "r²SCAN single point, 8 runs (8 atoms): from 11 s (72 k-points, spin-polarised) to 26 s (240 k-points, spin-polarised, light settings) on 4 vCPUs (AMD EPYC), summing to 2.4 min.", "r²SCAN single point, 4 runs (16 atoms, spin-polarised, light settings): from 10 s to 15 s (both of those: 128 k-points) on 16 vCPUs (AMD EPYC), summing to 47 s.", "r²SCAN relaxation, 2 runs (8 atoms): 9 s (288 k-points, 6 steps) and 11 s (672 k-points, 5 steps) on 16 vCPUs (AMD EPYC).", "r²SCAN single point with band energies (8 atoms, 441 k-points, bands at 283 k-points): 8 s on 16 vCPUs (AMD EPYC).", "r²SCAN single point with density of states (8 atoms, 216 k-points, 1,728-point k-mesh for the density of states): 10 s on 16 vCPUs (AMD EPYC).", "r²SCAN+SOC single point with density of states (8 atoms, 216 k-points, 1,728-point k-mesh for the density of states): 27 s on 16 vCPUs (AMD EPYC).", "Together these used 41 vCPU-minutes."]}}